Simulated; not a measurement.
{"formula": "CdSe", "space_group": "P6_3mc", "property": "a dopant's or impurity's charge states, levels and formation energy", "of": {"defect": "W on Cd's site"}, "series": ["Guests on Cd's site in CdSe (P6_3mc)", "W on Cd's site in different crystals"], "results": {"r²SCAN+rVV10": {"method": {"name": "r²SCAN+rVV10 supercell at one k-point, searched from several starting structures in PBEsol, corrected for its size, and set against HSE06's band edges, with the energies of the states that are stable or nearly so from a larger supercell of 96 atoms at four k-points", "program": "VASP 6.6.1 for the supercells and the alignment of the band edges, and our DFT code for the host's permittivities, gap in HSE06 and competing phases, with our own scripts for the search, the relaxations and the size correction", "known_error": "As it's run here, against 33 measured levels of 4d and 5d metals on a site (21 in Si or Ge), this method was 0.18 eV off on average, or 14% of the gap (35% at worst), and mostly too high, where guessing mid-gap is 26% off. Any that it didn't find in the gap (5) count as at its edge. That passed our mark. The tests of the method as it's run here weren't blind: the calculation, and our rules for which values count, were refined after results on those cases had been seen, though nothing was fitted to them. Formation energies were checked only for 8 interstitial 3d metals in Si, and were 0.43 eV (16%) from measured ones on average, and mostly too low.", "formation_energies": "They are VASP's, all lowered by 0.03 eV, which is our DFT code's difference from it on single points at a charge of +2, each with its own elements. That is because VASP's PAW files here are lighter."}, "values": {"host_band_gap_in_HSE06_eV": 1.58, "stable_charges": [2, 1, 0], "further_charges_may_be_stable": true, "transition_levels": [{"charges": "+2/+1", "above_valence_band_eV": 1.33, "below_conduction_band_eV": 0.25}, {"charges": "+1/0", "above_valence_band_eV": null, "below_conduction_band_eV": null}], "formation_energy_with_fermi_level_at_valence_band_top_eV": {"+4": 1.19, "+3": 0.95, "+2": 0.91, "+1": 2.24, "0": null}, "formation_energy_with_fermi_level_in_mid_gap_eV": 2.49, "growth_for_these_energies": {"favours_the_defect": "most", "chemical_potentials_from_elements_at_0_K_eV": {"W": 0.0, "Cd": -0.53}, "in_equilibrium_with": ["elemental W", "solid WSe₂ from the Materials Project"]}, "unpaired_electrons": {"+2": 2, "+1": 3}}, "bader_charges": {"method": "Bader's partition of r²SCAN+rVV10's density in our DFT code, on VASP's structures and spins, in units of e. They are usually much smaller than formal charges.", "by_the_cell's_charge": {"+2": {"guest": 1.38, "atom_that_it_replaces": 0.82, "nearest_neighbours": [{"element": "Se", "count": 4, "mean_charge": -0.76, "in_the_perfect_crystal": -0.82}]}, "+1": {"guest": 1.23, "atom_that_it_replaces": 0.82, "nearest_neighbours": [{"element": "Se", "count": 4, "mean_charge": -0.8, "in_the_perfect_crystal": -0.82}]}}}, "second_code": {"method": "Our DFT code repeated the stable states in r²SCAN+rVV10 as single points on VASP's structures and spins, with its own PAW files and its own energies of the elements. It then searched each for a lower electronic state, with the spin free and the atoms held. The structures, the band edges, any change in a larger supercell and any hydrogen-like estimate are taken from the first calculation, so those aren't checked.", "levels_above_valence_band": {"(+2/+1)": {"VASP_eV": 1.33, "dft_eV": 1.35, "difference_as_percent_of_the_gap": 0.8}}, "formation_energy_from_the_elements_in_mid_gap": {"VASP_eV": 3.05, "dft_eV": 3.02, "difference_as_percent": -0.8}, "search_by_charge": {"+2": "It found no state more than 0.05 eV lower.", "+1": "It found no state more than 0.05 eV lower."}}}, "HSE06": {"method": {"name": "HSE06 supercell at one k-point, with the atoms relaxed from where r²SCAN+rVV10 left them after a search in PBEsol, and corrected for its size, with r²SCAN+rVV10's changes of energy in a larger supercell of 96 atoms at four k-points", "program": "Our DFT code, after the semilocal runs in VASP 6.6.1, with our own scripts for the search, the relaxations and the size correction", "known_error": "As it's run here, against 33 measured levels of 4d and 5d metals on a site (21 in Si or Ge), this method was 0.12 eV off on average, or 10% of the gap (32% at worst), and mostly too high, where guessing mid-gap is 26% off. Any that it didn't find in the gap (6) count as at its edge. That passed our mark. The tests of the method as it's run here weren't blind: the calculation, and our rules for which values count, were refined after results on those cases had been seen, though nothing was fitted to them."}, "values": {"host_band_gap_eV": 1.58, "stable_charges": [2, 1, 0], "further_charges_may_be_stable": true, "transition_levels": [{"charges": "+2/+1", "above_valence_band_eV": 1.3, "below_conduction_band_eV": 0.29}, {"charges": "+1/0", "above_valence_band_eV": null, "below_conduction_band_eV": null}], "capture_of_a_carrier": {"check_of_the_relaxation_energy": {"method": "r²SCAN+rVV10 in VASP, on its own structures, corrected for each cell's size", "in_the_first_supercell_at_one_k_point_eV": 0.27, "in_96_atoms_with_four_k_points_eV": 0.38}, "doubt": "In r²SCAN+rVV10 a larger supercell with four k-points makes the relaxation energy 41% higher. Neither cell's value is known to be right. This capture's own is the first cell's, so it and the distance, Huang–Rhys factor, barrier and emission that go with it can't be trusted. The zero-phonon line doesn't depend on it.", "charge_before": 1, "captures": "hole", "zero_phonon_line_eV": 1.3, "relaxation_energy_eV": 0.39, "mean_phonon_energy_meV": 22, "huang_rhys_factor": null, "classical_barrier_to_nonradiative_capture_eV": null, "emission_peak_if_radiative_eV": null, "emission_width_at_300_K_eV": null}}}, "DD-RSH-CAM": {"method": {"name": "DD-RSH-CAM supercell at one k-point, with the atoms relaxed from where r²SCAN+rVV10 left them after a search in PBEsol, and corrected for its size, with r²SCAN+rVV10's changes of energy in a larger supercell of 96 atoms at four k-points", "program": "Our DFT code, after the semilocal runs in VASP 6.6.1, with our own scripts for the search, the relaxations and the size correction", "known_error": "As it's run here, against 31 measured levels of 4d and 5d metals on a site (21 in Si or Ge), this method was 0.17 eV off on average, or 13% of the gap (32% at worst), and mostly too high, where guessing mid-gap is 25% off. Any that it didn't find in the gap (6) count as at its edge. That passed our mark. It gave no value for 2 more. The tests of the method as it's run here weren't blind: the calculation, and our rules for which values count, were refined after results on those cases had been seen, though nothing was fitted to them."}, "values": {"host_band_gap_eV": 2.1, "stable_charges": [2, 1, 0], "further_charges_may_be_stable": true, "transition_levels": [{"charges": "+2/+1", "above_valence_band_eV": 1.47, "below_conduction_band_eV": 0.63}, {"charges": "+1/0", "above_valence_band_eV": null, "below_conduction_band_eV": null}], "capture_of_a_carrier": {"check_of_the_relaxation_energy": {"method": "r²SCAN+rVV10 in VASP, on its own structures, corrected for each cell's size", "in_the_first_supercell_at_one_k_point_eV": 0.27, "in_96_atoms_with_four_k_points_eV": 0.38}, "doubt": "In r²SCAN+rVV10 a larger supercell with four k-points makes the relaxation energy 41% higher. Neither cell's value is known to be right. This capture's own is the first cell's, so it and the distance, Huang–Rhys factor, barrier and emission that go with it can't be trusted. The zero-phonon line doesn't depend on it.", "charge_before": 1, "captures": "hole", "zero_phonon_line_eV": 1.47, "relaxation_energy_eV": 0.45, "mean_phonon_energy_meV": 22, "huang_rhys_factor": null, "classical_barrier_to_nonradiative_capture_eV": null, "emission_peak_if_radiative_eV": null, "emission_width_at_300_K_eV": null}}}}, "formation_energy_from_the_elements_in_mid_gap": {"about": "The guest comes from its element at 0 K, and any atom that it replaces returns to its own, so no compound limits their chemical potentials. The Fermi level is in the middle of HSE06's gap, and each method has its own lowest charge there. The elements have r²SCAN's structures and magnetic orders in each method, but for weak moments and moves worth under 0.05 eV, and any change that r²SCAN found in a larger supercell is added in each. Unless it's noted otherwise, the r²SCAN and rev-vdW-DF2 values are VASP's, shifted by our DFT code's difference from it on single points in r²SCAN. The HSE06 value comes from the same code and supercells as its levels, with no dispersion forces. The rev-vdW-DF2 value comes from single points in VASP on r²SCAN's structures and spins, at each charge within 0.5 eV of the lowest in r²SCAN. HSE06's and rev-vdW-DF2's formation energies haven't been checked against measurements. HSE06's value rests on elemental W, and a hybrid is poorly suited to a metal with partly filled d bands.", "r²SCAN+rVV10": {"program": "VASP, shifted towards our DFT code", "charge": 2, "energy_eV": 3.02}, "HSE06": {"program": "our DFT code", "charge": 2, "energy_eV": 2.95, "by_charge_with_fermi_level_at_valence_band_top_eV": {"+2": 1.36, "+1": 2.66}}, "rev-vdW-DF2": {"program": "VASP, shifted towards our DFT code", "charge": 2, "energy_eV": 2.98}, "agreement": {"on_the_sign": "they agree", "spread_eV": 0.07, "spread_as_percent_of_the_mean_size": 2}}, "explaining_quantities": {"about": "These are for the first supercell, and the charges that came out stable, except those whose energy is only an estimate. Each functional relaxes from the last one's structure, and stops once it's predicted to gain under 8 meV more (16 in r²SCAN, after its first step), so distances may be a few hundredths of an Å off its own minimum, or still the last one's. One k-point can split bonds that should be equal, by as much as 6% for a soft centre in a narrow gap, and so a splitting of that size doesn't show a real distortion. A guest's move off its site may be false too. Orbitals are Kohn–Sham ones at the supercell's one k-point, which misses the band edges, and count from that functional's own valence-band top with no correction for the cell's charge, so they aren't transition levels. The nearest atoms needn't all be bonded.", "host_band_edges_on_r²SCAN+rVV10's_structure_with_the_mean_potentials_aligned": {"r²SCAN+rVV10": {"valence_band_top_eV": 0.0, "conduction_band_bottom_eV": 1.07}, "HSE06": {"valence_band_top_eV": -0.29, "conduction_band_bottom_eV": 1.3}}, "host_static_permittivity_in_r²SCAN_principal_values": [9.4, 9.4, 9.9], "r²SCAN+rVV10": {"moments_and_shares": "within VASP's atomic spheres", "nearest_atoms_of_the_replaced_atom_Å": {"Se": [2.64, 2.64, 2.64, 2.65]}, "by_charge": {"+2": {"no_atom_moved_in_this_functional": true, "nearest_atoms_Å": {"Se": [2.42, 2.42, 2.43, 2.43]}, "guest_off_its_site_Å": 0.02, "largest_move_of_a_host_atom_Å": 0.23, "the_cell's_moment_μB": 2, "moment_on_the_guest_μB": 1.55, "highest_filled_orbital": {"eV": 0.26, "percent_on_the_guest": 60}, "lowest_empty_orbital": {"eV": 1.54, "percent_on_the_guest": 50}}, "+1": {"nearest_atoms_Å": {"Se": [2.48, 2.49, 2.49, 2.49]}, "guest_off_its_site_Å": 0.1, "largest_move_of_a_host_atom_Å": 0.24, "the_cell's_moment_μB": 3, "moment_on_the_guest_μB": 2.2, "highest_filled_orbital": {"eV": 1.27, "percent_on_the_guest": 60}, "lowest_empty_orbital": {"eV": 1.92, "percent_on_the_guest": 67}}}}, "HSE06": {"moments_and_shares": "Hirshfeld's and Voronoi's, in our DFT code", "nearest_atoms_of_the_replaced_atom_Å": {"Se": [2.64, 2.64, 2.64, 2.65]}, "by_charge": {"+2": {"nearest_atoms_Å": {"Se": [2.45, 2.45, 2.45, 2.46]}, "guest_off_its_site_Å": 0.02, "largest_move_of_a_host_atom_Å": 0.21, "the_cell's_moment_μB": 2, "moment_on_the_guest_μB": 1.54, "highest_filled_orbital": {"eV": 0.11, "percent_on_the_guest": 39}, "lowest_empty_orbital": {"eV": 2.06, "percent_on_the_guest": 36}}, "+1": {"nearest_atoms_Å": {"Se": [2.49, 2.5, 2.51, 2.51]}, "guest_off_its_site_Å": 0.12, "largest_move_of_a_host_atom_Å": 0.24, "the_cell's_moment_μB": 3, "moment_on_the_guest_μB": 2.27, "highest_filled_orbital": {"eV": 1.17, "percent_on_the_guest": 46}, "lowest_empty_orbital": {"eV": 2.49, "percent_on_the_guest": 47}}}}, "DD-RSH-CAM": {"moments_and_shares": "Hirshfeld's and Voronoi's, in our DFT code", "nearest_atoms_of_the_replaced_atom_Å": {"Se": [2.64, 2.64, 2.64, 2.65]}, "by_charge": {"+2": {"nearest_atoms_Å": {"Se": [2.44, 2.44, 2.44, 2.45]}, "guest_off_its_site_Å": 0.02, "largest_move_of_a_host_atom_Å": 0.21, "the_cell's_moment_μB": 2, "moment_on_the_guest_μB": 1.59, "highest_filled_orbital": {"eV": -0.05, "percent_on_the_guest": 31}, "lowest_empty_orbital": {"eV": 2.52, "percent_on_the_guest": 38}}, "+1": {"nearest_atoms_Å": {"Se": [2.5, 2.51, 2.51, 2.52]}, "guest_off_its_site_Å": 0.13, "largest_move_of_a_host_atom_Å": 0.24, "the_cell's_moment_μB": 3, "moment_on_the_guest_μB": 2.35, "highest_filled_orbital": {"eV": 1.06, "percent_on_the_guest": 45}, "lowest_empty_orbital": {"eV": 2.96, "percent_on_the_guest": 46}}}}}, "structure": {"host": {"relaxed_in": "r²SCAN+rVV10", "relaxed_by": "our DFT code", "cell": {"a": 4.316, "c": 7.043}, "sites": [["Cd", "2b", "1/3", "2/3", 0], ["Se", "2b", "1/3", "2/3", 0.3757]], "starting_structure": "a measured one from the Crystallography Open Database"}, "defect_in_r²SCAN+rVV10": {"supercell_vectors_Å": [[8.633, 0.0, -7.043], [-4.316, 7.476, -7.043], [4.316, 7.476, 7.043]], "the_16_nearest_atoms_from_the_guest_by_charge_Å": {"+2": [["Se", 0.01, 2.29, -0.79], ["Se", 1.98, -1.15, -0.78], ["Se", -1.99, -1.15, -0.79], ["Se", 0.01, -0.01, 2.43], ["Cd", 0.02, 2.45, -3.56], ["Cd", 2.14, -1.25, -3.56], ["Cd", -2.14, -1.23, -3.57], ["Cd", -4.34, 0.04, 0.07], ["Cd", -2.19, -1.28, 3.53], ["Cd", -0.01, 2.55, 3.53], ["Cd", -2.22, 3.75, 0.01], ["Cd", 2.23, 3.74, 0.07], ["Cd", 2.22, -1.27, 3.53], ["Cd", -2.13, -3.8, 0.02], ["Cd", 4.36, 0.04, 0.02], ["Cd", 2.14, -3.8, 0.07]], "+1": [["Se", -2.07, -1.16, -0.72], ["Se", -0.08, 0.03, 2.48], ["Se", -0.14, 2.39, -0.7], ["Se", 1.98, -1.31, -0.75], ["Cd", -0.07, 2.47, -3.43], ["Cd", 2.08, -1.27, -3.48], ["Cd", 4.25, -0.01, 0.06], ["Cd", 2.1, 3.72, 0.14], ["Cd", -2.2, -1.23, -3.45], ["Cd", 2.09, -1.24, 3.55], ["Se", -0.06, 0.0, -4.35], ["Cd", -2.21, -3.77, 0.05], ["Cd", -0.1, 2.51, 3.58], ["Cd", -4.39, 0.01, 0.11], ["Cd", -2.23, -1.27, 3.57], ["Cd", 2.09, -3.87, 0.13]]}}}, "notes": {"on all the methods": ["Charges from +4 to −2 were calculated, in a supercell of 48 atoms whose images lie 11.1 Å apart. There, at one mean-value k-point, away from Γ, VASP relaxed 53 defect structures with PBEsol, and then, with r²SCAN+rVV10, the best at each charge that the defect held. A relaxation stops, often at its first step in the second functional, once it is predicted to gain under 4 meV more in the first or 8 meV in the second (16 after its first step), and that gain is counted. One that runs out of steps may have up to 50 meV left. The size correction (after Kumagai and Oba) uses a static permittivity of 9.4 to 10.0 by axis. Of the structures in PBEsol, 20 began from random distortions, at charges of +4, +3, +2, +1 and 0. Where PBEsol left other forms near the best there, the lowest few were relaxed in r²SCAN+rVV10 too. That stage found no clearly lower state that is counted. Afterwards the best structure was relaxed again in r²SCAN+rVV10 with another net moment: 3 μB at −1 and 5 μB at −1. Such starting structures were picked by the spins that a hybrid or a second code had found in a first pass, by close d orbitals, or by the next charge's new spin. That gave a lower state, in the first supercell by 0.24 eV at −1 (from 1 to 5 μB). With 3 μB at −1 it came to no usable end.", "Only the nearest neighbours are listed, so longer bonds may be left out.", "Every value leaves out spin–orbit coupling, which in r²SCAN+rVV10 narrows the host's gap by 0.12 eV (11%). It is strong in the 5d shell of W, so any level or spin that involves that shell is less sure.", "The host was relaxed with its symmetry kept. On a coarser k-mesh that both codes took, VASP's gap with the supercell's PAW files differs from our DFT code's in HSE06 by −0.005 eV (−0.3%), and in DD-RSH-CAM by +0.011 eV (+0.5%).", "DD-RSH-CAM's share of exact exchange comes from the electronic permittivity in r²SCAN, and wasn't made self-consistent. Fitted to the screening in the random-phase approximation on r²SCAN's bands, its inverse range is 1.19 Å⁻¹.", "The search can still miss a lower structure. In 91 settled defects of a random sample, twelve further random starting structures at each charge that they held lowered the least energy at some Fermi level by over 0.1 eV in 11, in r²SCAN's first supercell. The median of those falls was 0.4 eV (17% of the gap), and the largest 1.9 eV. Counting unstable charges too, 27 of 424 states fell by over 0.1 eV. This record's values include no such further random structures.", "To scale any error here, 0.1 eV is 6.3% of this crystal's gap in HSE06. The tests and other runs of ours that the methods' notes cite mostly used earlier builds of the programs."], "on r²SCAN+rVV10": ["Aligned by the mean electrostatic potential, HSE06's valence-band top lies 0.29 eV below r²SCAN+rVV10's, and its conduction-band bottom 0.22 eV above r²SCAN+rVV10's, whose gap is 1.07 eV with the supercell's settings. Unless it is said below, a deep level stays put while those edges move, so its depth changes by that edge's shift.", "With r²SCAN+rVV10, VASP also relaxed the states that are stable or nearly so in a larger supercell, of 96 atoms whose images lie 14.1 Å apart, and corrected them likewise. That changed their energies by +0.03 eV at +4, +0.05 eV at +3, +0.02 eV at +2 and +0.08 eV at +1. In that cell they and the perfect crystal were last relaxed with four k-points in place of one, which by itself changed their energies by up to 0.03 eV. The results include those changes, while the structures and the relaxation that follows a capture are the first cell's. Any other charge takes the change of the nearest one that was repeated. Counting from the valence-band top, the first cell alone gave (+2/+1) at 1.27 eV; (+1/0) not settled.", "The level (+1/0) isn't given: a further electron may well be held like the one before it, but this method can't show how deeply. It isn't known whether the defect can turn negative.", "At a charge of +2, with two unpaired electrons and 90% of the atoms' spin on one W, it has 4 Se at 2.43 Å, where Cd had 4 Se at 2.64 Å. At a charge of +1, with three unpaired electrons and 87% of the atoms' spin on one W, it has 4 Se at 2.49 Å, where Cd had 4 Se at 2.64 Å.", "The atoms then move, by 3.4 amu^½ Å in mass-weighted distance, and give 0.27 eV to phonons. Of that relaxation, 0.09 eV is the correction for the cell's size, mostly for the ions' polarisation beyond it. The motion and its forces are only those within the cell. By the forces that set off that motion, the phonons' mean energy is 22 meV. Any error in HSE06's gap passes into these energies. This isn't the light of a transition within W's own d or f shells, which wasn't calculated. In our tests of an earlier version of this method in GaN, emission peaks were 0.15 to 0.9 eV too low, or 4 to 26% of its gap. In r²SCAN+rVV10 a larger supercell with four k-points makes the relaxation energy 41% higher. Neither cell's value is known to be right. This capture's own is the first cell's, so it and the distance, Huang–Rhys factor, barrier and emission that go with it can't be trusted. The zero-phonon line doesn't depend on it.", "Where W has a partly filled d or f shell, its levels are less sure, since r²SCAN misplaces such a shell.", "These further numbers aren't settled. By r²SCAN+rVV10's own states, at +4, +3, +2, +1, 0, −1 and −2, (+1/0) lies 0.35 eV inside the conduction band.", "These numbers aren't settled, and are only for information. With the Fermi level at the valence-band top, the formation energy came out at 3.81 eV or less at a charge of 0. A bound isn't a run's energy, but that of the next charge with a weakly bound carrier added.", "With the Fermi level at the valence-band top, the formation energy is 6.91 eV at a charge of −1 and 9.87 eV at −2. By these runs those charges are never stable, and in a larger cell the defect may not keep them.", "The size correction reaches 2.6 eV in the first supercell, so the energy at a charge of +4 and +3 is less sure.", "The chemical potentials rest on energies at 0 K in r²SCAN+rVV10, by our DFT code, of the elements, the host and any competing phases, each relaxed within its symmetry and searched for lower magnetic states in small cells. Those phases were picked from lists of known and predicted crystals by earlier calculations and learned potentials' estimates, so one may have been missed. Unmeasured cells that seem to be only the host with a little of the guest weren't counted."], "on HSE06": ["Our DFT code then relaxed the perfect cell and twelve of the defect's structures in HSE06, on the same lattice but without dispersion forces. The perfect cell's atoms hardly moved. The valence-band top and the gap of 1.58 eV are HSE06's by our DFT code for the crystal's own cell, whose atoms were relaxed likewise, but on a k-mesh and with its symmetry kept. That hardly changed the gap.", "At each structure's end our DFT code searched for a lower electronic state, with the net spin free. The atoms were held in that search, so it can miss a state that is lower only once they have moved. For the states that count it found none more than 0.03 eV lower.", "With r²SCAN+rVV10, VASP also relaxed the states that are stable or nearly so in a larger supercell, of 96 atoms whose images lie 14.1 Å apart, and corrected them likewise. That changed their energies by +0.03 eV at +4, +0.05 eV at +3, +0.02 eV at +2 and +0.08 eV at +1. In that cell they and the perfect crystal were last relaxed with four k-points in place of one, which by itself changed their energies by up to 0.03 eV. HSE06 wasn't run in that cell, and its energies at those charges are given the same changes. Any other charge takes the change of the nearest one that was repeated.", "As the Fermi level rises through the gap, the defect's charge goes from +2 to +1, then 0. (+2/+1) lies 1.30 eV above the valence-band top and 0.29 eV below the conduction-band bottom. (+1/0) isn't settled: at a charge of 0, a further electron may well be held like the one before it, but this method can't show by how much. It isn't known whether the defect can turn negative.", "At a charge of +2, with two unpaired electrons and 77% of the atoms' spin on one W, it has 4 Se at 2.45 Å, where Cd had 4 Se at 2.64 Å. At a charge of +1, with three unpaired electrons and 76% of the atoms' spin on one W, it has 4 Se at 2.50 Å, where Cd had 4 Se at 2.64 Å.", "In HSE06 some of the charge is in a band at a charge of −2, so that state is left out.", "The defect's own relaxation in HSE06 gained 0.03 eV at +4, 0.01 eV at +3, 0.01 eV at +2, 0.01 eV at +1, 0.02 eV at 0 and 0.03 eV at −1.", "At a charge of +1 the defect can capture a hole from the valence-band top, which frees 1.30 eV. The atoms then move, by 4.0 amu^½ Å in mass-weighted distance, and give 0.39 eV to phonons. Of that relaxation, 0.12 eV is the correction for the cell's size, mostly for the ions' polarisation beyond it. The motion and its forces are only those within the cell. By the forces that set off that motion, the phonons' mean energy is 22 meV. Any error in HSE06's gap passes into these energies. This isn't the light of a transition within W's own d or f shells, which wasn't calculated. This hybrid's light, as it's calculated here, wasn't checked against measurement. In r²SCAN+rVV10 a larger supercell with four k-points makes the relaxation energy 41% higher. Neither cell's value is known to be right. This capture's own is the first cell's, so it and the distance, Huang–Rhys factor, barrier and emission that go with it can't be trusted. The zero-phonon line doesn't depend on it.", "Where W has a partly filled d or f shell, its levels are less sure, since its starting structures and spins come from semilocal functionals, and a hybrid too can misplace such a shell.", "These further numbers aren't settled. By HSE06's own states, at +4, +3, +2, +1, 0, −1 and −2, (+1/0) lies 0.34 eV inside the conduction band."], "on DD-RSH-CAM": ["Our DFT code then relaxed the perfect cell and twelve of the defect's structures in DD-RSH-CAM, on the same lattice but without dispersion forces. The perfect cell's atoms hardly moved. The valence-band top and the gap of 2.10 eV are DD-RSH-CAM's by our DFT code for the crystal's own cell, whose atoms were relaxed likewise, but on a k-mesh and with its symmetry kept. That hardly changed the gap. DD-RSH-CAM's share of exact exchange falls from 100% at short range to 16% at long range, which is the inverse of the crystal's electronic permittivity, and is half way between at 0.4 Å.", "At each structure's end our DFT code searched for a lower electronic state, with the net spin free. The atoms were held in that search, so it can miss a state that is lower only once they have moved. For the states that count it found none more than 0.03 eV lower.", "With r²SCAN+rVV10, VASP also relaxed the states that are stable or nearly so in a larger supercell, of 96 atoms whose images lie 14.1 Å apart, and corrected them likewise. That changed their energies by +0.03 eV at +4, +0.05 eV at +3, +0.02 eV at +2 and +0.08 eV at +1. In that cell they and the perfect crystal were last relaxed with four k-points in place of one, which by itself changed their energies by up to 0.03 eV. DD-RSH-CAM wasn't run in that cell, and its energies at those charges are given the same changes. Any other charge takes the change of the nearest one that was repeated.", "As the Fermi level rises through the gap, the defect's charge goes from +2 to +1, then 0. (+2/+1) lies 1.47 eV above the valence-band top and 0.63 eV below the conduction-band bottom. (+1/0) isn't settled: at a charge of 0, a further electron may well be held like the one before it, but this method can't show by how much. It isn't known whether the defect can turn negative.", "That puts (+2/+1) 0.25 eV below HSE06's conduction-band bottom.", "At a charge of +2, with two unpaired electrons and 80% of the atoms' spin on one W, it has 4 Se at 2.45 Å, where Cd had 4 Se at 2.64 Å. At a charge of +1, with three unpaired electrons and 78% of the atoms' spin on one W, it has 4 Se at 2.51 Å, where Cd had 4 Se at 2.64 Å.", "In DD-RSH-CAM some of the charge is in a band at a charge of −2, so that state is left out.", "The defect's own relaxation in DD-RSH-CAM gained 0.03 eV at +4, 0.01 eV at +3, 0.01 eV at +2, 0.02 eV at +1, 0.04 eV at 0 and 0.04 eV at −1.", "At a charge of +1 the defect can capture a hole from the valence-band top, which frees 1.47 eV. The atoms then move, by 4.2 amu^½ Å in mass-weighted distance, and give 0.45 eV to phonons. Of that relaxation, 0.12 eV is the correction for the cell's size, mostly for the ions' polarisation beyond it. The motion and its forces are only those within the cell. By the forces that set off that motion, the phonons' mean energy is 22 meV. Any error in DD-RSH-CAM's gap passes into these energies. This isn't the light of a transition within W's own d or f shells, which wasn't calculated. This hybrid's light, as it's calculated here, wasn't checked against measurement. In r²SCAN+rVV10 a larger supercell with four k-points makes the relaxation energy 41% higher. Neither cell's value is known to be right. This capture's own is the first cell's, so it and the distance, Huang–Rhys factor, barrier and emission that go with it can't be trusted. The zero-phonon line doesn't depend on it.", "Where W has a partly filled d or f shell, its levels are less sure, since its starting structures and spins come from semilocal functionals, and a hybrid too can misplace such a shell.", "These further numbers aren't settled. By DD-RSH-CAM's own states, at +4, +3, +2, +1, 0, −1 and −2, (+1/0) lies 0.06 eV inside the conduction band."]}, "run_times": ["HSE06 single point, with a search for lower states, in our DFT code, 2 runs (48 atoms): 488 to 807 s each on 8 vCPUs (Intel Xeon).", "HSE06 relaxation, with a search for lower states, in our DFT code, 13 runs (48 atoms): 126 to 6,933 s each on 8 vCPUs (AMD EPYC, Intel Xeon).", "HSE06 band edges of the host in our DFT code (4 atoms): 13 s on 16 vCPUs (Intel Xeon).", "HSE06 relaxation of the host's own cell in our DFT code (4 atoms): 55 s on 8 vCPUs (Intel Xeon).", "DD-RSH-CAM single point, with a search for lower states, in our DFT code, 2 runs (48 atoms): 389 to 430 s each on 8 vCPUs (AMD EPYC, Intel Xeon).", "DD-RSH-CAM relaxation, with a search for lower states, in our DFT code, 13 runs (48 atoms): 306 to 5,238 s each on 8 vCPUs (AMD EPYC, Intel Xeon).", "DD-RSH-CAM band edges of the host in our DFT code (4 atoms): 105 s on 16 vCPUs (Intel Xeon).", "DD-RSH-CAM relaxation of the host's own cell in our DFT code (4 atoms): 51 s on 8 vCPUs (Intel Xeon).", "HSE06 single point of a reference in our DFT code, 2 runs (1 to 2 atoms): 14 to 24 s each on 8 vCPUs (AMD EPYC).", "r²SCAN+rVV10 single point, with a search for lower states, in our DFT code, 3 runs (48 atoms): 43 to 308 s each on 8 vCPUs (AMD EPYC, Intel Xeon).", "r²SCAN+rVV10 single point of a reference in our DFT code, 2 runs (1 to 2 atoms): 3 to 4 s each on 8 vCPUs (AMD EPYC)."]}